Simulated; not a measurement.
{"material": "amorphous AlN", "defect": "Fe in place of Al", "method": "These results are calculated by density functional theory, in the hybrid HSE06 unless a key names another functional. The film is modelled by 6 periodic cells, with no surface, which were chosen from 12 for a low energy and a wide gap. First the learned potential PET-MAD-S 1.6 quenched them from the melt at about 100 K/ps, with springs to keep hot anions from pairing. r²SCAN then aged each by keeping whichever of over 100 local disturbances lowered it, and r²SCAN+rVV10 relaxed it to zero stress. Plain r²SCAN then relaxed its atoms once more. Each site is a random Al atom of a cell. The film only relaxes about the defect, and isn't melted or annealed with it, so an impurity that was there during growth may be bonded otherwise. Our plane-wave PAW DFT code relaxed each charge at fixed volume and spin, first in r²SCAN (500 eV) from distorted starts and from the neighbouring charges' structures, and then in HSE06 (450 eV) from the best of those, at the k-point (¼, ¼, ¼), with Γ too for the band edges. Spin–orbit coupling and zero-point motion are left out. Charged cells have Kumagai and Oba's correction, and vertical levels that of Gake et al., both in our own code, with the film's dielectric constants from perturbation theory in r²SCAN, at Γ in one to three of its cells.", "known_error": "In our tests, mostly on vacancies, H and main-group guests in oxides and nitrides, a site's thermodynamic level in HSE06 moved by 0.05 eV in VASP at the same structures (root mean square), by 0.2 in a cell four times as large, and by 0.2 with 60% more starts, which moved a mean of six sites by 0.1. Most hardly moved, and a few by 1 eV or more. Those starts moved HSE06's vertical levels by 0.4 eV, and formation energies in both HSE06 and r²SCAN by 0.2, apart from two sites in Si₃N₄. Where we compared them, HSE06's gaps of such cells lay from about 1.5 eV under measured ones (SiO₂ and AlN) to about 1 over (Nb₂O₅), so whether a level near an edge is in a real film's gap isn't settled.", "check_against_measurements": "We found no measured level of an identified defect in an amorphous nitride. In HSE06, eleven vertical levels in amorphous oxides were 0.9 eV from measured absorption, photoemission and detrapping energies (root mean square), which misses our bar of 0.6, though an absorption also has the attraction that these leave out. The error in a change was 1.2 eV, against 2.1 for predicting none. HSE06's thermodynamic levels in two silicate glasses failed against redox potentials in melts: under 80% of pairs were in order, and changes were worse than predicting none. A melt compensates each charge and these cells don't, and the errors follow the defect's charge, by about 1 eV for each unit.", "definitions": "A level is the Fermi level at which two relaxed charges are equal in energy, whatever barrier lies between them. A vertical level keeps the atoms of its first charge, and has no attraction between electron and hole. Each method's edges are its own highest filled and lowest empty levels of the same cell with nothing added. They can be tail states, and they and the film's own traps can lie on the miscoordinated atoms that a fast quench leaves. U is the level at which a charge gains an electron less that at which it loses one. It is given only at sites where every carrier is on or beside the defect, and the spin on the Fe changes in both steps with no bond between anions made or broken, so its mean needn't be the difference of the mean levels. A carrier counts as spread if under about half of it lies in a sphere of 15 atoms' volume. So small a cell can't hold a shallow, hydrogen-like state. A state with no unpaired electron is spin-restricted. Each method has its own state of each charge, which is the lowest that it found, except that one with a spread carrier has to be 0.7 eV lower to count, and one with a carrier trapped elsewhere 0.5 eV. Charges that weren't tried can be lower, as the film itself can trap further carriers. A bond is any contact within 0.45 Å of the covalent radii's sum that no third atom bridges at over 80°. Formation energies have the Fermi level at the method's own valence edge, and exchange atoms with bcc Fe and fcc Al. They leave out what the glass itself gained, where undoing the defect shows a gain. If the Fe held all the change, its formal valence would be the charge plus 3. An atom's spin or share is that in its Voronoi cell.", "charges_tried": ["+1", "0", "−1", "−2"], "site": "1 of 6", "place_angstrom": [0.64, 9.15, 3.95], "bonds_of_the_Al_that_was_there_in_r2scan": "N at 1.80, N at 1.82, N at 1.85, N at 1.98 Å", "the_host_cells_atoms_by_number_of_bonds_in_r2scan": {"Al": {"3": 3, "4": 49, "5": 2}, "N": {"3": 2, "4": 51, "5": 1}}, "structure_before_relaxing_made_from_the_r2scan_host": {"lattice_angstrom": [[10.972, -0.127, -0.09], [-0.129, 10.337, -0.141], [-0.092, -0.14, 10.443]], "positions_angstrom": {"Al1": [5.47, 5.63, 4.34], "Al2": [7.01, 1.34, 4.86], "Al3": [6.74, 2.03, 1.72], "Al4": [10.19, 6.32, 4.29], "Al5": [3.84, 8.6, 9.27], "Al6": [10.75, 4.83, 9.37], "Al7": [0.8, 8.57, 9.4], "Al8": [9.38, 4.44, 1.67], "Al9": [1.65, 6.93, 5.14], "Al10": [2.84, 5.23, 2.66], "Al11": [7.05, 6.81, 0.55], "Al12": [7.99, 4.62, 7.83], "Al13": [5.4, 4.92, 1.94], "Al14": [9.89, 7.21, 7.39], "Al15": [7.62, 1.52, 7.86], "Al16": [5.3, 0.27, 7.46], "Al17": [8.82, 9.22, 3.79], "Al18": [3.38, 9.88, 4.87], "Al19": [5.1, 5.78, 8.97], "Al20": [0.51, 3.76, 3.93], "Al21": [2.85, 6.71, 0.05], "Al22": [0.71, 2.56, 0.64], "Al23": [5.67, 0.58, 10.02], "Al24": [2.01, 1.23, 3.03], "Al25": [10.78, 9.93, 0.9], "Al26": [3.81, 2.55, 0.87], "Al27": [4.61, 7.52, 6.63], "Al28": [10.83, 4.55, 6.49], "Al29": [7.0, 8.49, 8.48], "Al30": [8.34, 4.03, 4.35], "Al31": [1.98, 2.13, 6.27], "Al32": [9.34, 7.15, -0.18], "Al33": [4.79, 7.89, 2.25], "Al34": [5.08, 0.34, 2.57], "Al35": [6.36, 3.67, 9.68], "Al36": [7.57, 9.3, 1.2], "Al37": [2.52, 3.76, 8.76], "Al38": [2.58, 9.75, 1.14], "Al39": [0.64, 7.19, 1.79], "Al40": [4.37, 2.76, 3.86], "Al41": [7.81, 6.54, 2.83], "Al42": [3.14, 4.66, 5.68], "Al43": [10.6, 0.41, 8.47], "Al44": [9.1, 2.41, 10.29], "Al45": [0.74, 9.64, 6.51], "Al46": [8.67, 9.6, 6.28], "Al47": [2.26, 6.15, 7.94], "Al48": [7.73, 6.75, 5.73], "Al49": [2.4, 0.83, 9.16], "Al50": [5.85, 8.85, 4.79], "Al51": [9.99, 1.54, 5.62], "Al52": [9.47, 1.6, 2.7], "Al53": [5.18, 3.38, 6.76], "N54": [8.71, 6.1, 1.23], "N55": [3.77, 8.3, 0.71], "N56": [3.51, 0.99, 1.84], "N57": [4.13, 0.13, 9.01], "N58": [1.88, 8.89, 5.3], "N59": [8.19, 7.98, 7.05], "N60": [5.94, 7.04, 5.39], "N61": [6.19, 1.79, 6.59], "N62": [10.28, 0.98, 10.23], "N63": [6.8, 0.02, 8.61], "N64": [6.06, 4.54, 7.99], "N65": [1.33, 0.89, 7.56], "N66": [0.32, 3.02, 5.7], "N67": [9.24, 0.91, 7.22], "N68": [8.5, 4.9, 6.07], "N69": [7.76, 8.08, 10.09], "N70": [6.0, 5.39, 0.2], "N71": [1.4, 10.07, 10.19], "N72": [8.68, 7.36, 4.2], "N73": [1.93, 4.93, 4.28], "N74": [0.96, 4.72, 8.14], "N75": [0.52, 7.38, 3.55], "N76": [1.17, 9.91, 2.4], "N77": [2.24, 7.64, 8.94], "N78": [10.5, 3.85, 0.26], "N79": [7.4, 9.87, 4.85], "N80": [2.93, 1.44, 4.68], "N81": [0.0, 6.48, 6.11], "N82": [4.41, 6.22, 2.89], "N83": [2.27, 2.5, 10.09], "N84": [6.92, 4.95, 3.31], "N85": [10.84, 8.04, 0.34], "N86": [8.68, 2.14, 4.41], "N87": [3.38, 5.31, 9.24], "N88": [8.44, 2.71, 1.56], "N89": [4.63, 9.35, 6.15], "N90": [3.94, 3.73, 2.26], "N91": [9.92, 4.64, 3.47], "N92": [5.26, 7.59, 8.43], "N93": [9.4, 5.9, 8.72], "N94": [4.79, 4.11, 5.09], "N95": [5.9, 1.79, 3.42], "N96": [3.23, 3.27, 7.09], "N97": [8.01, 3.02, 8.94], "N98": [3.1, 6.41, 6.32], "N99": [10.26, 9.9, 5.0], "N100": [9.12, 10.03, 2.12], "N101": [0.51, 2.34, 2.6], "N102": [4.54, 9.26, 3.49], "N103": [6.39, 0.22, 1.23], "N104": [1.79, 5.93, 1.28], "N105": [6.67, 7.82, 2.07], "N106": [5.6, 2.51, 0.18], "N107": [10.71, 8.84, 7.85], "Fe108": [0.64, 9.15, 3.95]}}, "gap_in_hse06_ev": 3.72, "gap_in_r2scan_ev": 2.96, "levels": [{"charges": "+1/0", "above_valence_edge_in_hse06_ev": 0.73, "below_conduction_edge_in_hse06_ev": 2.99, "above_valence_edge_in_r2scan_ev": 0.62}, {"charges": "0/−1", "above_valence_edge_in_hse06_ev": 2.51, "below_conduction_edge_in_hse06_ev": 1.21, "above_valence_edge_in_r2scan_ev": 2.06}, {"charges": "−1/−2", "above_valence_edge_in_hse06_ev": 4.18, "below_conduction_edge_in_hse06_ev": -0.45, "above_valence_edge_in_r2scan_ev": 3.35, "notes_on_hse06": ["Here it lies above the conduction edge, so charge −2 is at best metastable."]}], "vertical_levels": [{"from_charge": "+1", "to_charge": "0", "above_valence_edge_in_hse06_ev": 1.52, "below_conduction_edge_in_hse06_ev": 2.2}, {"from_charge": "0", "to_charge": "+1", "above_valence_edge_in_hse06_ev": 0.05, "below_conduction_edge_in_hse06_ev": 3.67}, {"from_charge": "0", "to_charge": "−1", "above_valence_edge_in_hse06_ev": 3.34, "below_conduction_edge_in_hse06_ev": 0.39}, {"from_charge": "−1", "to_charge": "0", "above_valence_edge_in_hse06_ev": 1.65, "below_conduction_edge_in_hse06_ev": 2.08}, {"from_charge": "−2", "to_charge": "−1", "above_valence_edge_in_hse06_ev": 3.24, "below_conduction_edge_in_hse06_ev": 0.48}], "u_by_charge_in_hse06_ev": {"0": 1.78, "−1": 1.66}, "states_in_hse06": [{"charge": "+1", "unpaired_electrons": 4, "carriers": "on or beside the defect", "lowest_of_the_charges_tried_at_fermi_levels": "below 0.73 eV", "formation_energy_in_r2scan_ev": 2.86, "correction_included_in_hse06_ev": 0.28, "bonds_of_the_added_Fe": "N at 1.80, N at 1.81, N at 1.85, N at 2.01 Å", "atoms_with_most_spin": [{"atom": "Fe108", "spin": 3.42}, {"atom": "N76", "spin": 0.15, "from_the_added_atom_angstrom": 1.8, "bonds": "Fe at 1.81, Al at 1.94, Al at 1.94, Al at 1.99 Å"}, {"atom": "N99", "spin": 0.12, "from_the_added_atom_angstrom": 2.0, "bonds": "Fe at 2.01, Al at 2.02, Al at 2.04, Al at 2.05, Al at 2.10 Å"}], "other_minima": [{"uncorrected_energy_over_this_in_hse06_ev": 0.06, "unpaired_electrons": 6, "carriers": "some trapped elsewhere in the film"}, {"uncorrected_energy_over_this_in_hse06_ev": 0.31, "unpaired_electrons": 2}], "unpaired_electrons_tried_in_either_method": [0, 2, 4, 6], "starts": {"HSE06": 3, "r²SCAN": 12}, "largest_force_ev_per_angstrom": 0.011}, {"charge": "0", "unpaired_electrons": 5, "carriers": "on or beside the defect", "lowest_of_the_charges_tried_at_fermi_levels": "above 0.73 eV and below 2.51 eV", "formation_energy_in_r2scan_ev": 3.48, "bonds_of_the_added_Fe": "N at 1.86, N at 1.89, N at 1.94, N at 2.03 Å", "atoms_with_most_spin": [{"atom": "Fe108", "spin": 4.01}, {"atom": "N58", "spin": 0.22, "from_the_added_atom_angstrom": 1.9, "bonds": "Al at 1.83, Al at 1.85, Fe at 1.94, Al at 1.97 Å"}, {"atom": "N75", "spin": 0.21, "from_the_added_atom_angstrom": 1.9, "bonds": "Al at 1.78, Al at 1.81, Fe at 1.89, Al at 1.98 Å"}, {"atom": "N76", "spin": 0.19, "from_the_added_atom_angstrom": 1.9, "bonds": "Fe at 1.86, Al at 1.88, Al at 1.88, Al at 1.95 Å"}], "other_minima": [{"uncorrected_energy_over_this_in_hse06_ev": 0.58, "unpaired_electrons": 3}], "unpaired_electrons_tried_in_either_method": [1, 3, 5], "starts": {"HSE06": 2, "r²SCAN": 13}, "largest_force_ev_per_angstrom": 0.007}, {"charge": "−1", "unpaired_electrons": 4, "carriers": "on or beside the defect", "lowest_of_the_charges_tried_at_fermi_levels": "above 2.51 eV", "formation_energy_in_r2scan_ev": 5.54, "correction_included_in_hse06_ev": 0.1, "bonds_of_the_added_Fe": "N at 1.91, N at 1.99, N at 2.03, N at 2.06 Å", "atoms_with_most_spin": [{"atom": "Fe108", "spin": 3.49}], "unpaired_electrons_tried_in_either_method": [0, 2, 4], "starts": {"HSE06": 1, "r²SCAN": 13}, "largest_force_ev_per_angstrom": 0.02, "relaxed_positions_of_atoms_that_moved_over_0.15_angstrom": {"Al9": [1.65, 7.1, 5.24], "Al39": [0.86, 7.47, 1.84], "N58": [1.91, 8.93, 5.47], "N73": [1.98, 4.71, 4.22], "N75": [0.71, 7.31, 3.61], "N76": [1.21, 9.75, 2.23], "N99": [10.19, 9.99, 5.12]}}, {"charge": "−2", "unpaired_electrons": 3, "carriers": "on or beside the defect", "formation_energy_in_r2scan_ev": 8.89, "correction_included_in_hse06_ev": 0.58, "bonds_of_the_added_Fe": "N at 1.92, N at 2.04, N at 2.09, N at 2.14, Al at 2.45 Å", "atoms_with_most_spin": [{"atom": "Fe108", "spin": 2.99}, {"atom": "Al24", "spin": -0.1, "from_the_added_atom_angstrom": 2.4, "bonds": "N at 1.96, N at 1.97, N at 2.00, N at 2.02, Fe at 2.45 Å"}], "other_minima": [{"uncorrected_energy_over_this_in_hse06_ev": -0.44, "unpaired_electrons": 5, "carriers": "some trapped elsewhere in the film"}], "unpaired_electrons_tried_in_either_method": [1, 3, 5], "starts": {"HSE06": 2, "r²SCAN": 16}, "largest_force_ev_per_angstrom": 0.033, "relaxed_positions_of_atoms_that_moved_over_0.15_angstrom": {"Al4": [10.33, 6.32, 4.23], "Al9": [1.64, 7.17, 5.27], "Al17": [8.98, 9.21, 3.83], "Al24": [1.89, 0.98, 3.12], "Al38": [2.63, 9.78, 1.0], "Al39": [0.91, 7.59, 1.87], "N58": [1.94, 8.97, 5.54], "N73": [2.02, 4.62, 4.18], "N75": [0.77, 7.29, 3.63], "N76": [1.22, 9.58, 2.15], "N99": [10.18, 9.99, 5.16], "Fe108": [0.63, 9.39, 3.97]}}]}